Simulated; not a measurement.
{"formula": "Ba2PdIr3O12", "space_group": "R-3m", "property": "a calculation that gave no result", "of": {"calculation": "the spins' linear response", "settings": {"transition": "Curie", "functional": "r2SCAN"}}, "method": {"name": "the spins' linear response, for the crystal as relaxed in r²SCAN", "program": "dft"}, "notes": ["The remaining notes are on the crystal's structure and ground state.", "Without a U, r²SCAN can turn an insulating oxide or halide with moments into a metal.", "The magnetic orders were compared without spin–orbit coupling, which is strong on Ir, and can change which is lowest.", "r²SCAN can give a metal moments that are too large, or that the real one lacks, and can choose the wrong order."], "caution": "The crystal's structure or ground state is in some doubt; see the notes after the results.", "structure": {"cell": {"a": 7.114, "c": 16.777}, "sites": [["Ba", "6c", 0, 0, 0.3827], ["Pd", "3a", 0, 0, 0], ["Ir", "9d", 0.5, 0, 0.5], ["O", "18h", 0.1398, 0.8602, 0.1832], ["O", "18h", 0.1451, 0.8549, 0.9452]], "relaxed_in": "r²SCAN", "starting_structure": "a calculated one from the Alexandria database"}, "ground_state": {"method": "r²SCAN", "program": "dft", "energy_above_hull_meV_per_atom": 35, "magnetic_order": "ferrimagnetic"}, "notes_on_the_results": {"notes": ["The calculation in r²SCAN gave no ordering temperature. The response couldn't be completed, as happens where a moment dies on the finer mesh or the state is unstable, so there are no values.", "The remaining notes are on the crystal's structure and ground state.", "In its magnetic order, a distortion strains the crystal by up to 0.3% and shifts atoms by up to 0.07 Å, which is averaged out in the structure that is given.", "Spin–orbit coupling takes the ground state's density of states at the Fermi level from 0.29 to 0.37 per eV per atom.", "Spin–orbit coupling takes the ground state's largest spin moment from 0.40 to 0.21 μB."]}, "run_times": {"this_calculation": ["r²SCAN single point (18 atoms, 4×4×4 k-mesh, spin-polarised, light settings): 11 s on 16 vCPUs (AMD EPYC).", "r²SCAN single point with exchange couplings, stopped by an error (18 atoms, 7×7×7 k-mesh, spin-polarised): 10 min on 16 vCPUs (AMD EPYC).", "Together these used 2.8 vCPU-hours."]}}